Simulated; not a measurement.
{"formula": "Ba2CaO2F2", "space_group": "I4/mmm", "property": "surface energy and band edges", "of": {"face": "(1 0 3)", "termination": "half a plane of O, with F at 0.12 Å beneath it as cut"}, "method": {"name": "r²SCAN on a slab, with HSE06 for the band edges that are marked so", "program": "dft", "known_error": "In our tests on ten faces, ionisation energies were on average 0.4 eV off in HSE06 and 0.8 in r²SCAN, and up to 1.1 and 1.7 too low (MgO), and seven faces' affinities 0.3 and 0.4 eV off on average, and up to 0.9 and 1.2; the surface energy is untested."}, "notes": ["The band edges are the crystal's own, and leave out the face's states in the gap.", "The cut leaves half of one plane on each side, and a face that ends in a whole plane can have very different values.", "The cut breaks 9.5 Ba–F (3.23 Å), 9.5 Ba–O (2.78 Å), 4.8 Ca–F (2.39 Å) and 2.4 Ca–O (2.22 Å) bonds per nm², for the two new faces together.", "The slab is bare and stoichiometric. A learned potential (PET-OMat) chose its cut and starting positions, from which r²SCAN relaxed it, with its middle held. A reconstruction may have been missed.", "The remaining notes are on the crystal's structure and ground state.", "The gap in r²SCAN is typically 20 to 30% too narrow, by our tests."], "caution": "Some of these results are doubtful; see the notes after them.", "structure": {"cell": {"a": 4.445, "c": 13.334}, "sites": [["Ba", "4e", 0, 0, 0.3749], ["Ca", "2a", 0, 0, 0], ["O", "4c", 0, 0.5, 0], ["F", "4e", 0, 0, 0.1795]], "relaxed_in": "r²SCAN", "starting_structure": "a calculated one from the Alexandria database", "slab": {"atoms": 84, "thickness_A": 18.9, "surface_cell": {"a": 8.89, "b": 9.69, "gamma": 103.3}}}, "values": {"surface_energy_J_per_m2": null, "ionisation_energy_eV": 3.86, "electron_affinity_eV": 0.58, "ionisation_energy_hse06_eV": 4.6, "electron_affinity_hse06_eV": 0.32, "gap_at_face_eV": 2.7, "empty_surface_states_below_conduction_bottom_eV": 0.59, "tensile_surface_stress_averaged_over_directions_N_per_m": -0.5, "outer_atoms_move_out_from_slab_middle_A": {"O": -0.25}}, "ground_state": {"method": "r²SCAN", "program": "dft", "energy_above_hull_meV_per_atom": 96, "magnetic_order": "none"}, "notes_on_the_results": {"notes": ["Relaxed in a learned potential, the crystal would itself distort in this face's cell. That may have lowered the surface energy by up to 0.10 J/m², so it isn't given as a value. The slab's free planes may have distorted too, so its other values are less sure.", "Relaxing moves F atoms by up to 1.2 Å, so the values are of a face that has rearranged, and may no longer end as it was cut.", "The lowest of the face's empty states lies only 1.17 eV under the vacuum level, and so may reach well outside the face.", "The surface stress isn't converged with thickness: a thinner slab gives -0.2 N/m.", "Another cut of this face, which the learned potential puts about as low or lower, wasn't calculated to the end or failed a check."]}, "run_times": {"this_property": ["The learned potential PET-OMat, first guess at the structure, which DFT may not use (7 atoms): 9 s on 4 vCPUs (AMD EPYC).", "The learned potential PET-OMat, screening and relaxations of candidate slabs, 3 runs (at most 128 atoms): from 64 s (1 face) to 5.1 min (12 faces) on 16 vCPUs, summing to 7.4 min.", "r²SCAN relaxation in a fixed cell, 2 runs (16 k-points, cell with vacuum): 21 s (14 atoms, 4 steps) and 25 s (21 atoms, 2 steps) on 4 vCPUs (Intel Xeon).", "r²SCAN relaxation in a fixed cell, 8 runs (cell with vacuum): from 12 s (28 atoms, 16 k-points, 6 steps) to 98 s (84 atoms, 4 k-points, 8 steps) on 16 vCPUs, summing to 6.5 min.", "r²SCAN single point, 11 runs: from 10 s (7 atoms, 100 k-points) to 77 s (28 atoms, 15 k-points, cell with vacuum) on 4 vCPUs (Intel Xeon), summing to 4.8 min.", "r²SCAN single point, 10 runs (cell with vacuum): from 16 s (42 atoms, 15 k-points) to 63 s (84 atoms, 9 k-points) on 16 vCPUs, summing to 5.2 min.", "r²SCAN single point with band energies, 5 runs (cell with vacuum): from 7 s (21 atoms, 25 k-points, bands at 23 k-points) to 3.0 min (84 atoms, 9 k-points, bands at 17 k-points) on 16 vCPUs, summing to 7.4 min.", "r²SCAN single point with band energies (7 atoms, 75 k-points, bands at 1 k-point): 7 s on 4 vCPUs (Intel Xeon).", "HSE06 single point with band energies (7 atoms, 75 k-points, bands at 1 k-point): 15 s on 16 vCPUs (Intel Xeon).", "HSE06 single point, 4 runs (cell with vacuum): from 17 s (14 atoms, 9 k-points) to 98 s (56 atoms, 4 k-points) on 16 vCPUs, summing to 2.8 min.", "Together these used 8.3 vCPU-hours.", "These runs were for 5 cuts of its faces together."]}}